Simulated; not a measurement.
{"formula": "TiNiPdAl", "space_group": "F-43m", "property": "relaxed structure and formation energy", "method": {"name": "r²SCAN", "program": "dft", "known_error": "On alloys and other crystals with few anions or none in our tests, it missed measured formation enthalpies by 0.05 eV per atom and volumes by 1.5% on average. Its competing phases and elements may have used any of our builds. Put on one zero, their energies agreed within 0.13 meV per atom in nine of ten, but about one magnetic run in fifty ended in another state."}, "notes": ["A learned potential took the relaxation's first steps, and DFT finished it. No distortion of lower symmetry was looked for, except any that an order of spins or orbitals brings, so the crystal may be unstable against one.", "The hull is built from a list of measured and predicted phases of these elements, in the same method. Most of those were relaxed by a learned potential and then loosely by DFT, which in a few left the potential's cell as it was.", "In our tests the cohesive energies of 22 transition metals missed by 0.4 eV per atom on average, and a compound carries its elements' errors in proportion.", "The states at the Fermi level are averaged over about 0.1 eV.", "Our list of phases has no other structure of this formula, so none was compared."], "structure": {"cell": {"a": 6.046}, "sites": [["Ti", "4a", 0, 0, 0], ["Ni", "4c", 0.25, 0.25, 0.25], ["Pd", "4d", 0.75, 0.75, 0.75], ["Al", "4b", 0.5, 0.5, 0.5]], "relaxed_in": "r²SCAN", "before_relaxation": {"source": "a calculated one from the Open Quantum Materials Database", "space_group": "F-43m", "cell": {"a": 6.08}, "sites": [["Ti", "4a", 0, 0, 0], ["Ni", "4c", 0.25, 0.25, 0.25], ["Pd", "4d", 0.75, 0.75, 0.75], ["Al", "4b", 0.5, 0.5, 0.5]]}}, "values": {"formation_energy_eV_per_atom": -0.664, "energy_above_hull_meV_per_atom": 40, "cohesive_energy_eV_per_atom": 4.92, "band_gap_eV": 0.0, "states_at_fermi_level_per_eV_per_atom": 0.83, "unenhanced_sommerfeld_coefficient_mJ_per_K2_per_mol_of_atoms": 1.95, "density_g_per_cm3": 7.21, "volume_Å3_per_atom": 13.81, "magnetic_order": "none", "dimensions_of_bonding": 3, "is_polar": false, "nearest_neighbours_Å": {"Ni–Al": 2.62, "Ti–Ni": 2.62, "Ti–Pd": 2.62}, "neighbours": {"Ti": "4 Ni at 2.62 Å, 4 Pd at 2.62 Å and 6 Al at 3.02 Å", "Ni": "4 Al at 2.62 Å, 4 Ti at 2.62 Å and 6 Pd at 3.02 Å", "Pd": "4 Ti at 2.62 Å, 4 Al at 2.62 Å and 6 Ni at 3.02 Å", "Al": "4 Ni at 2.62 Å, 4 Pd at 2.62 Å and 6 Ti at 3.02 Å"}, "lowest_mixture_of_other_formulas": [{"formula": "Ni2TiAl", "space_group": "Fm-3m", "share_of_atoms": 0.5, "formation_energy_eV_per_atom": -0.636, "structure_is_from": "the Materials Project"}, {"formula": "Pd2TiAl", "space_group": "Fm-3m", "share_of_atoms": 0.5, "formation_energy_eV_per_atom": -0.774, "structure_is_from": "the Materials Project"}], "energy_above_that_mixture_meV_per_atom": 40}, "notes_on_the_results": {"notes": ["The formation energy is relative to ω-Ti (lower in r²SCAN than its usual form), ferromagnetic fcc Ni, fcc Pd (ferromagnetic in r²SCAN, unlike the real metal; the moments lower that metal by about 10 meV per Pd atom) and fcc Al.", "No lower state came from starting with parallel or opposed spins."]}, "run_times": {"relaxation_and_ground_state": ["The learned potential PET-OMat, first guess at the structure, which DFT may not use (4 atoms): 12 s on 4 vCPUs (AMD EPYC).", "r²SCAN single point, 12 runs: from 4 s (4 atoms, 8×8×8 k-mesh, light settings) to 18 s (8 atoms, 256 k-points, spin-polarised, light settings) on 4 vCPUs (AMD EPYC), summing to 1.9 min.", "r²SCAN relaxation, 2 runs (4 atoms): 7 s (9×9×9 k-mesh, 5 steps) and 14 s (16×16×16 k-mesh, 4 steps) on 4 vCPUs (AMD EPYC).", "r²SCAN single point with band energies (4 atoms, 9×9×9 k-mesh, bands at 132 k-points): 8 s on 4 vCPUs (AMD EPYC).", "Together these used 11 vCPU-minutes."]}}